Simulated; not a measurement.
{"formula": "Mg3VIr4", "space_group": "P4/mmm", "property": "Mössbauer parameters", "of": {"nucleus": "193Ir"}, "method": {"name": "r²SCAN", "program": "dft", "known_error": "These runs use the DFT code's usual PAW data, as the ground state did."}, "notes": ["The hyperfine field rests on the calculated magnetic order, leaves out its orbital and dipolar parts, which can be as large, and isn't given as a value. It has hardly been tested at this nucleus, and may be several times off.", "Spin–orbit coupling is left out, which can move the gradients at and beside Ir. In our tests it moved some heavy elements' by next to nothing, and Bi's in Bi₂Se₃ by over half.", "The gradients are those of the magnetic state, whose order, uneven filling of the orbitals or slight distortion can give a site a gradient or an asymmetry that the structure's symmetry forbids.", "The remaining notes are on the crystal's structure and ground state.", "r²SCAN can give a metal moments that are too large, or that the real one lacks, and can choose the wrong order."], "caution": "The crystal's structure or ground state is in some doubt; see the notes after the results.", "values": {"sites": {"Ir1": {"isomer_shift_mm_per_s": -0.2, "quadrupole_splitting_mm_per_s": 0.75, "Vzz_1e21_V_per_m2": 4.89, "asymmetry": 0, "Vzz_axis": "along c", "contact_hyperfine_field_T": null}, "Ir2": {"isomer_shift_mm_per_s": 0.61, "quadrupole_splitting_mm_per_s": -1.7, "Vzz_1e21_V_per_m2": -11.0, "asymmetry": 0, "Vzz_axis": "along c (towards a neighbouring Ir)", "contact_hyperfine_field_T": null}}, "mean_isomer_shift_mm_per_s": 0.21}, "structure": {"cell": {"a": 3.045, "c": 12.469}, "sites": [["Mg", "1a", 0, 0, 0], ["Mg", "2g", 0, 0, 0.2467], ["V", "1b", 0, 0, 0.5], ["Ir", "2h", 0.5, 0.5, 0.1243], ["Ir", "2h", 0.5, 0.5, 0.3839]], "relaxed_in": "r²SCAN", "starting_structure": "a calculated one from the Alexandria database"}, "ground_state": {"method": "r²SCAN", "program": "dft", "energy_above_hull_meV_per_atom": 74, "magnetic_order": "antiferromagnetic", "kind_of_order_is_decided_in_this_method": false}, "notes_on_the_results": {"notes": ["The parameters are for atoms at rest. Velocities are for the γ ray of 73 keV. The splitting has the sign of eQVzz, for the ground level's tabulated quadrupole moment Q of +751 mb (Stone, IAEA, INDC(NDS)-0833, 2021). A site's number counts its element's sites in the structure's order.", "At Ir1 the calculation gives a contact hyperfine field of size 1.5 T.", "At Ir2 the calculation gives a contact hyperfine field of size 14.9 T.", "By Löwdin's projections in the DFT code, Ir1's d orbitals hold 8.58 electrons, and dxy + dx²−y² − (dxz + dyz)/2 − dz² is +0.01, with z along the axis of Vzz; Ir2's d orbitals hold 8.17 electrons, and dxy + dx²−y² − (dxz + dyz)/2 − dz² is −0.11, with z along the axis of Vzz. These counts move charge from anions to cations, so they compare only between sites with like neighbours, and to about 0.03 electron. A positive imbalance makes Vzz more positive, but uneven p orbitals, which aren't counted, often outweigh it.", "The isomer shift is against Ir metal, from the density at the nucleus by a straight line that is fitted to the measured shifts of 7 sites. So few sites make the known error itself unsure, and five of them are complex ions, which we calculated in salts of our own choice.", "The remaining notes are on the crystal's structure and ground state.", "The crystal lies 74 meV per atom above another structure of this formula, one built by analogy with a form of UMg₃Ir₄, in space group P4/mmm too but with its atoms arranged differently.", "The magnetic order is undecided, since the lowest states are too close to rank with confidence."]}, "run_times": {"this_property": ["r²SCAN single point with electric field gradients, 3 runs (16 atoms, 900 k-points, spin-polarised): 76 s to 3.0 min each on 16 vCPUs (Intel Xeon), summing to 6.0 min.", "r²SCAN search for the lowest filling of the orbitals with electric field gradients (16 atoms, 900 k-points, spin-polarised): 6.7 min on 16 vCPUs (Intel Xeon).", "r²SCAN single point with electric field gradients on a coarser k-mesh as a check (16 atoms, 392 k-points, spin-polarised): 3.1 min on 4 vCPUs (Intel Xeon).", "r²SCAN single point (16 atoms, 392 k-points, spin-polarised): 69 s on 16 vCPUs (Intel Xeon).", "Together these used 3.9 vCPU-hours."]}}